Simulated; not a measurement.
{"formula": "ScMoAl2", "space_group": "Immm", "property": "relaxed structure and formation energy", "method": {"name": "r²SCAN", "program": "dft", "known_error": "On alloys and other crystals with few anions or none in our tests, it missed measured formation enthalpies by 0.05 eV per atom and volumes by 1.5% on average. Its competing phases and elements may have used any of our builds. Put on one zero, their energies agreed within 0.13 meV per atom in nine of ten, but about one magnetic run in fifty ended in another state."}, "notes": ["A learned potential took the relaxation's first steps, and DFT finished it. No distortion of lower symmetry was looked for, except any that an order of spins or orbitals brings, so the crystal may be unstable against one.", "The hull is built from a list of measured and predicted phases of these elements, in the same method. Most of those were relaxed by a learned potential and then loosely by DFT, which in a few left the potential's cell as it was.", "In our tests the cohesive energies of 22 transition metals missed by 0.4 eV per atom on average, and a compound carries its elements' errors in proportion.", "The states at the Fermi level are averaged over about 0.1 eV.", "The formation energy is relative to hcp Sc (ferromagnetic in r²SCAN, unlike the real metal; the moments lower that metal by about 40 meV per Sc atom), bcc Mo and fcc Al.", "Our list of phases has no other structure of this formula, so none was compared."], "values": {"formation_energy_eV_per_atom": -0.343, "energy_above_hull_meV_per_atom": 94, "cohesive_energy_eV_per_atom": 4.55, "band_gap_eV": 0.0, "states_at_fermi_level_per_eV_per_atom": 0.3, "unenhanced_sommerfeld_coefficient_mJ_per_K2_per_mol_of_atoms": 0.7, "density_g_per_cm3": 4.86, "volume_Å3_per_atom": 16.64, "magnetic_order": "none", "dimensions_of_bonding": 3, "is_polar": false, "nearest_neighbours_Å": {"Mo–Al": 2.77, "Sc–Al": 2.83}, "neighbours": {"Sc": "8 Al (4 at 2.83 and 4 at 2.92 Å) and 4 Mo at 2.86 Å [cuboctahedron]", "Mo": "8 Al (4 at 2.77 and 4 at 2.98 Å) and 4 Sc at 2.86 Å [cuboctahedron]", "Al": "4 Mo (2 at 2.77 and 2 at 2.98 Å), 4 Sc (2 at 2.83 and 2 at 2.92 Å) and 4 Al at 2.86 Å [cuboctahedron]"}, "shortest_distances_of_other_pairs_Å": {"Sc–Sc": 3.83, "Mo–Mo": 3.83}, "lowest_mixture_of_other_formulas": [{"formula": "Sc3MoAl5", "space_group": "R-3m", "share_of_atoms": 0.562, "formation_energy_eV_per_atom": -0.485, "structure_is_from": "our own calculations"}, {"formula": "Mo3Al", "space_group": "Pm-3n", "share_of_atoms": 0.25, "formation_energy_eV_per_atom": -0.257, "structure_is_from": "the Materials Project"}, {"formula": "ScAl2", "space_group": "Fd-3m", "share_of_atoms": 0.188, "formation_energy_eV_per_atom": -0.53, "structure_is_from": "the Materials Project"}], "energy_above_that_mixture_meV_per_atom": 94}, "structure": {"cell": {"a": 3.834, "b": 4.245, "c": 8.182}, "sites": [["Sc", "2a", 0, 0, 0], ["Mo", "2c", 0.5, 0.5, 0], ["Al", "4j", 0.5, 0, 0.2551]], "relaxed_in": "r²SCAN", "before_relaxation": {"source": "a calculated one from the Alexandria database", "space_group": "Immm", "cell": {"a": 3.86, "b": 4.258, "c": 8.168}, "sites": [["Sc", "2a", 0, 0, 0], ["Mo", "2c", 0.5, 0.5, 0], ["Al", "4j", 0.5, 0, 0.2546]]}}, "notes_on_the_results": {"notes": ["No lower state came from starting with parallel or opposed spins."]}, "run_times": {"relaxation_and_ground_state": ["The learned potential PET-MAD, first guess at the structure, which DFT may not use (4 atoms): 15 s on 4 vCPUs (Intel Xeon).", "r²SCAN single point, 6 runs: from 5 s (4 atoms, 576 k-points, spin-polarised, light settings) to 13 s (8 atoms, 288 k-points, spin-polarised, light settings) on 4 vCPUs, summing to 51 s.", "r²SCAN single point, 3 runs (8 atoms, 288 k-points, spin-polarised, light settings): 6 to 8 s each on 16 vCPUs (AMD EPYC), summing to 21 s.", "r²SCAN relaxation (4 atoms, 600 k-points, 6 steps): 10 s on 4 vCPUs (AMD EPYC).", "r²SCAN relaxation (4 atoms, 3,072 k-points, 4 steps): 10 s on 16 vCPUs (AMD EPYC).", "r²SCAN single point with band energies (4 atoms, 720 k-points, bands at 485 k-points): 10 s on 4 vCPUs (AMD EPYC).", "Together these used 14 vCPU-minutes."]}}